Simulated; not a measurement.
{"formula": "Nb6WGa", "space_group": "Pm-3", "property": "electric field gradients and quadrupole couplings", "method": {"name": "r²SCAN", "program": "dft", "known_error": "In our tests on 74 crystals, 83 quadrupole couplings of various elements lay typically 10% from the measured ones, and within 25% four times in five, though small ones can be far off."}, "notes": ["The gradients are for atoms at rest. Vzz is the tensor's principal value of largest size. A coupling is the size of eQVzz/h, for the isotope's tabulated quadrupole moment Q (Stone, IAEA, INDC(NDS)-0833, 2021).", "Spin–orbit coupling is left out, which can move the gradients at and beside W. In our tests it moved some heavy elements' by next to nothing, and Bi's in Bi₂Se₃ by over half."], "caution": "Some of these results are doubtful; see the notes after them.", "values": {"sites": {"Nb": {"Vzz_1e21_V_per_m2": 13.4, "asymmetry": 0.88, "Vzz_axis": "along ⟨100⟩ (towards a neighbouring Nb)", "isotope": "93Nb", "quadrupole_coupling_size_MHz": 104, "highest_NQR_line_MHz": 16.2}, "W": {"Vzz_1e21_V_per_m2": 0.0}, "Ga": {"Vzz_1e21_V_per_m2": 0.0}}}, "structure": {"cell": {"a": 5.186}, "sites": [["Nb", "6f", 0.2446, 0, 0.5], ["W", "1a", 0, 0, 0], ["Ga", "1b", 0.5, 0.5, 0.5]], "relaxed_in": "r²SCAN", "starting_structure": "a calculated one from the Alexandria database"}, "ground_state": {"method": "r²SCAN", "program": "dft", "energy_above_hull_meV_per_atom": 9, "magnetic_order": "none"}, "notes_on_the_results": {"notes": ["By Löwdin's projections, Nb's d orbitals hold 4.34 electrons, and dxy + dx²−y² − (dxz + dyz)/2 − dz² is −0.19, with z along the axis of Vzz. These counts move charge from anions to cations, so they compare only between sites with like neighbours, and to about 0.03 electron. A positive imbalance makes Vzz more positive, but uneven p orbitals, which aren't counted, often outweigh it.", "Where the asymmetry is near 1, Vzz's sign and axis say little."]}, "run_times": {"this_property": ["r²SCAN single point with electric field gradients (8 atoms, 2,662 k-points): 9 s on 16 vCPUs (AMD EPYC).", "r²SCAN single point with electric field gradients (8 atoms, 1,372 k-points): 14 s on 4 vCPUs (AMD EPYC).", "r²SCAN single point (8 atoms, 686 k-points): 13 s on 4 vCPUs (AMD EPYC).", "Together these used 4.2 vCPU-minutes."]}}